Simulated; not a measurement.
{"formula": "GaS", "space_group": "R-3m", "property": "point defect", "of": {"defect": "As on S's site"}, "method": {"name": "DD-RSH-CAM supercell at one k-point, with the atoms held where r²SCAN+rVV10 left them after a search in PBEsol, and corrected for its size", "program": "VASP 6.6.1, with our DFT code for the band gap and the permittivities, and pydefect 0.10.1 for the correction", "known_error": "Four deep acceptors' levels were 0.4 to 1.2 eV deeper than measured."}, "notes": ["Charges from +1 to −1 were calculated, in a supercell of 48 atoms whose images lie 10.8 Å apart. There, at one mean-value k-point, away from Γ, VASP relaxed six defect structures with PBEsol, and then, with r²SCAN+rVV10, the best at each charge that the defect held. A relaxation stops, often at its first step in the second functional, once it is predicted to gain under 4 meV more in the first or 8 meV in the second, and that gain is counted. One that runs out of steps may have up to 50 meV left. The size correction (after Kumagai and Oba) uses a static permittivity of 5.4 to 9.5 by axis.", "The remaining notes are on the crystal's structure and ground state.", "A real form can lie above another if it is made at high pressure or temperature. DFT can also misrank two forms, as r²SCAN puts rutile above anatase, and hcp Co above bcc.", "The gap in r²SCAN+rVV10 is typically 20 to 30% too narrow, by our tests."], "caution": "Some of these results are doubtful; see the notes after them.", "values": {"stable_charges": null, "transition_levels": null}, "structure": {"cell": {"a": 3.588, "c": 23.256}, "sites": [["Ga", "6c", 0, 0, 0.0523], ["S", "6c", 0, 0, 0.2351]], "relaxed_in": "r²SCAN+rVV10", "starting_structure": "a calculated one from the Materials Project"}, "ground_state": {"method": "r²SCAN+rVV10", "program": "our DFT code", "energy_above_hull_meV_per_atom": 6, "magnetic_order": "none"}, "notes_on_the_results": {"notes": ["VASP then ran DD-RSH-CAM on three of the defect's structures and on the perfect cell, with the atoms held. Those are the states that were stable in r²SCAN or might become so, and the hybrid hasn't tested any other charge. The valence-band top is the perfect cell's highest level, moved by r²SCAN's step from its k-point to the true top, and the gap of 2.8 eV is DD-RSH-CAM's by our DFT code. DD-RSH-CAM's share of exact exchange falls from 100% at short range to 17% at long range, which is the inverse of the crystal's electronic permittivity, and is half way between at 0.4 Å.", "Its levels in DD-RSH-CAM aren't settled, since at a charge of +1 and 0 a carrier has a wide orbital, which in so small a cell gains up to 0.3 eV too much by exchange with itself.", "Counting from the valence-band top, the study from r²SCAN+rVV10's energies, in HSE06's gap of 2.4 eV, has (0/−1) at 0.38 eV. That puts (0/−1) 2.04 eV below HSE06's conduction-band bottom.", "These further numbers aren't settled. By DD-RSH-CAM's own states, at +1, 0 and −1, (+1/0) lies 0.29 eV above the valence-band top, and (0/−1) lies 0.83 eV above the valence-band top. The energy of so spread a hole depends on the cell. At its one k-point, the perfect crystal's highest filled level lies 0.10 eV below the valence-band top, and the hole gains up to 0.31 eV by exchange with itself.", "The remaining notes are on the crystal's structure and ground state.", "The crystal lies 6 meV per atom above another structure of this formula, a measured one (COD 9008966) in space group P6_3/mmc."]}, "run_times": {"this_property": ["Our DFT code, r²SCAN DFPT permittivity and Born charges with their ground state (4 atoms, 242 k-points, 512-point k-mesh for the density and further k-points of its own for the field's response): 40 s on 4 vCPUs (AMD EPYC).", "Our DFT code, RPA@r²SCAN dielectric matrix at one q-point with its ground state (4 atoms, 16 k-points, 776 empty bands, 150 eV screening cutoff): 7 s on 4 vCPUs (AMD EPYC).", "Our DFT code, DD-RSH-CAM single point (4 atoms, 100 k-points): 6 s on 16 vCPUs (AMD EPYC).", "Our DFT code, DD-RSH-CAM's screened stand-in single point with band energies (4 atoms, 100 k-points, bands at 2 k-points): 14 s on 16 vCPUs (Intel Xeon).", "Our DFT code, r²SCAN single point, 2 runs (4 atoms): 3 s (100 k-points) and 9 s (512 k-points) on 4 vCPUs (Intel Xeon).", "Our DFT code, r²SCAN single point with band energies, 3 runs (4 atoms): from 3 s (100 k-points, bands at 25 k-points) to 5 s (100 k-points, bands at 94 k-points) on 4 vCPUs, summing to 11 s.", "Our DFT code, HSE06 single point with band energies (4 atoms, 100 k-points, bands at 2 k-points): 8 s on 16 vCPUs (AMD EPYC).", "Our DFT code, r²SCAN DFPT Γ-point phonons, permittivity and Born charges with their ground state (4 atoms, 242 k-points, 512-point k-mesh for the density and further k-points of its own for the field's response): 44 s on 4 vCPUs (Intel Xeon 6975P-C).", "pydefect, finite-size charge corrections, 8 runs: 3 to 4 s each on 4 vCPUs, summing to 25 s.", "Its runs, timed or not, include those on the perfect crystal, and the semilocal search for the defect's structures."]}}